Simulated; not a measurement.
{"formula": "Pd5Cu2Ag", "space_group": "I4/mmm", "property": "plasma frequency and Fermi velocity", "method": {"name": "r²SCAN", "program": "The DFT code and BoltzTraP2 26.3.1", "known_error": "In our tests on 28 metals, its plasma frequencies missed the measured ones by 13% in the median and were mostly too high, most of all in the magnets Fe and FeSn, at 1.7 and 2.6 times the measured."}, "notes": ["BoltzTraP2 interpolated the bands from 2691 irreducible k-points. The sums over the Fermi surface are at 300 K, without spin–orbit coupling. The plasma frequency is Drude's, unscreened. All electrons are taken to have one mean free path λ, which isn't calculated. Correlations that make electrons heavier are left out."], "values": {"plasma_frequency_eV": 6.01, "rms_fermi_velocity_1e5_m_per_s": 5.53, "resistivity_times_mean_free_path_1e-16_ohm_m2": 8.66, "lowest_plasma_frequency_eV": 5.49, "highest_plasma_frequency_eV": 6.25, "resistivity_times_mean_free_path_along_best_axis_1e-16_ohm_m2": 7.98, "resistivity_times_mean_free_path_along_worst_axis_1e-16_ohm_m2": 10.4}, "structure": {"cell": {"a": 5.426, "c": 7.82}, "sites": [["Pd", "2a", 0, 0, 0], ["Pd", "8f", 0.25, 0.25, 0.25], ["Cu", "4c", 0, 0.5, 0], ["Ag", "2b", 0, 0, 0.5]], "relaxed_in": "r²SCAN", "starting_structure": "a calculated one from the Alexandria database"}, "ground_state": {"method": "r²SCAN", "program": "dft", "energy_above_hull_meV_per_atom": 30, "magnetic_order": "none"}, "notes_on_the_results": {"notes": ["The plasma frequency is 6.25 eV in the ab plane and 5.49 along c, with a root mean square of 6.01. On their own k-mesh, these sums have 0.65 states per eV and atom at the Fermi level.", "The resistivity times λ is 7.98 × 10⁻¹⁶ Ω m² in the ab plane and 10.4 along c, with a harmonic mean of 8.66."]}, "run_times": {"this_property": ["r²SCAN single point with band energies, 2 runs (8 atoms, 400 k-points): 13 s (bands at 66 k-points) and 17 s (bands at 163 k-points) on 4 vCPUs (AMD EPYC).", "r²SCAN single point with band energies, 10 runs (8 atoms, 400 k-points): from 8 s (bands at 320 k-points) to 22 s (bands at 531 k-points) on 16 vCPUs (AMD EPYC), summing to 2.6 min.", "BoltzTraP2, band interpolation and Boltzmann transport, 5 runs (8 atoms, 11 bands): from 17 s (163 irreducible k-points) to 1.7 min (2,691 irreducible k-points) on 4 vCPUs (AMD EPYC), summing to 3.5 min.", "Together these used 58 vCPU-minutes."]}}